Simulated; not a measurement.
{"formula": "Bi3Se4Br", "space_group": "C2/m", "property": "lattice thermal conductivity", "of": {"temperature_K": 600}, "method": {"name": "the phonons' Boltzmann equation with three-phonon, four-phonon and isotope scattering, and wave-like tunnelling between branches, on forces from r²SCAN+rVV10", "program": "The DFT code, phono3py 4.13 and FourPhonon 1.3, with our own scripts for the force constants", "known_error": "In our test of r²SCAN near 300 K on 7 crystals with such strongly damped phonons, it was typically a factor of 1.4 from the measured value, and mostly too low."}, "notes": ["The crystal is taken as perfectly ordered, and any mixing of its elements on one kind of site, as in a solid solution, would usually lower the conductivity, and greatly if their masses differ widely.", "The conductivity is a mean over directions, for the perfect lattice as it is at 0 K, whether or not that survives to this temperature.", "The force constants were fitted to the forces in 86 randomly displaced supercells, with Born charges found by perturbation theory with r²SCAN.", "The strongest bonds set the cubic forces' share, which says little of a loosely held atom.", "The carriers' medians are weighted by the heat that each mode carries, and that of the free path needn't be the product of the other two. These medians follow whichever modes still carry the heat, so more scattering can raise them.", "The carriers' speed along a direction is only its part that way, and the figures that name no direction are of the mean.", "Branches are counted from the lowest at each wavevector.", "The phonons' mesh has 450 wavevectors, and a listed mode's share of the heat is that of all its equivalent wavevectors together. The modes nearest Γ also stand for the longer waves that the mesh misses, so their shares, and those of the lowest frequencies, depend on the mesh. The four-phonon rates are sampled at random, so the lifetime and share of a mode that is scattered mostly that way can be far off.", "Tunnelling between branches is in the conductivity, and is left out of the shares of the heat and of the medians.", "An element's sites are numbered in the order in which the structure lists them.", "Wavevectors q are in the reciprocal axes of the conventional cell.", "The vibrations are calculated without spin–orbit coupling, which can shift them with such heavy atoms.", "The remaining notes are on the crystal's structure and ground state.", "Without spin–orbit coupling, the gap in r²SCAN+rVV10 of a compound of Pb, Bi or Po can be far wider than the real one, as it is in PbTe and Bi₂Te₃.", "With spin–orbit coupling a gap in r²SCAN+rVV10 is usually too narrow, so it needn't be nearer the real one than the gap without."], "caution": "Some of these results are doubtful; see the notes after them.", "structure": {"cell": {"a": 20.664, "b": 4.077, "c": 12.048, "beta": 114.8}, "sites": [["Bi", "4i", 0.09, 0, 0.4664], ["Bi", "4i", 0.1489, 0, 0.9116], ["Bi", "4i", 0.3271, 0, 0.7624], ["Se", "4i", 0.0755, 0, 0.2284], ["Se", "4i", 0.2538, 0, 0.1424], ["Se", "4i", 0.3111, 0, 0.4765], ["Se", "4i", 0.4168, 0, 0.0095], ["Br", "4i", 0.4558, 0, 0.3337]], "relaxed_in": "r²SCAN+rVV10", "starting_structure": "a calculated one from the Materials Project"}, "values": {"conductivity_W_per_m_K": 0.47, "conductivity_by_axis_W_per_m_K": {"a": 0.33, "b": 0.74, "c": 0.39}, "principal_conductivities_W_per_m_K": [0.27, 0.4, 0.74], "isotopically_pure_conductivity_W_per_m_K": 0.47, "conductivity_in_100_nm_grains_W_per_m_K": 0.43, "conductivity_by_axis_within_one_100_nm_grain_W_per_m_K": {"a": 0.29, "b": 0.69, "c": 0.35}, "frequency_below_which_heat_is_carried_in_100_nm_grains_cm-1": {"50%": 27, "90%": 80}, "percent_of_heat_by_the_lowest_three_branches_in_100_nm_grains": 60, "lattice_thermal_diffusivity_mm2_per_s": 0.33, "isochoric_heat_capacity_MJ_per_m3_K": 1.43, "heat_carriers": {"median_free_path_nm": 7.2, "median_speed_km_per_s": 1.3, "median_lifetime_ps": 5.7, "percent_of_heat_capacity_that_carries_half_the_heat": 0.92}, "heat_carriers_along_the_best_direction": {"median_speed_km_per_s": 0.95, "median_lifetime_ps": 3.4, "percent_of_heat_capacity_that_carries_half_the_heat": 1.9}, "heat_carriers_along_the_worst_direction": {"median_speed_km_per_s": 1.0, "median_lifetime_ps": 11, "percent_of_heat_capacity_that_carries_half_the_heat": 0.14}, "frequency_below_which_heat_is_carried_cm-1": {"50%": 22, "90%": 73}, "percent_of_heat_by_frequency_cm-1": {"0 to 20": 42, "20 to 40": 30, "40 to 60": 13, "60 to 80": 6, "80 to 100": 2, "100 to 120": 1, "120 to 140": 1, "140 to 160": 2, "over 160": 3}, "percent_of_heat_by_branch": {"1": 20, "2": 24, "3": 21, "4": 3, "5": 3, "6": 2, "7 to 48": 26}, "modes_that_carry_the_most_heat": [{"branch": 3, "at": "q = (0, 1/15, 0)", "equivalent_wavevectors": 2, "frequency_cm-1": 17, "speed_km_per_s": 3.0, "lifetime_ps": 18, "percent_of_heat": 3.8}, {"branch": 3, "at": "q = (0, 0, 1/5)", "equivalent_wavevectors": 2, "frequency_cm-1": 17, "speed_km_per_s": 2.7, "lifetime_ps": 20, "percent_of_heat": 3.3}, {"branch": 3, "at": "q = (1/3, 0, 0)", "equivalent_wavevectors": 2, "frequency_cm-1": 14, "speed_km_per_s": 2.3, "lifetime_ps": 22, "percent_of_heat": 2.8}, {"branch": 2, "at": "q = (1/3, 0, −1/5)", "equivalent_wavevectors": 2, "frequency_cm-1": 9, "speed_km_per_s": 1.6, "lifetime_ps": 34, "percent_of_heat": 2.1}, {"branch": 3, "at": "q = (1/3, 1/15, 0)", "equivalent_wavevectors": 4, "frequency_cm-1": 21, "speed_km_per_s": 2.5, "lifetime_ps": 8.2, "percent_of_heat": 1.9}, {"branch": 2, "at": "q = (0, 1/15, 1/5)", "equivalent_wavevectors": 4, "frequency_cm-1": 15, "speed_km_per_s": 1.6, "lifetime_ps": 18, "percent_of_heat": 1.9}, {"branch": 3, "at": "q = (1/3, 0, −1/5)", "equivalent_wavevectors": 2, "frequency_cm-1": 19, "speed_km_per_s": 2.7, "lifetime_ps": 11, "percent_of_heat": 1.9}, {"branch": 2, "at": "q = (1/3, 1/15, 0)", "equivalent_wavevectors": 4, "frequency_cm-1": 12, "speed_km_per_s": 1.6, "lifetime_ps": 17, "percent_of_heat": 1.8}], "heat_capacity_weighted_anharmonic_linewidth_percent_of_frequency": 7.4, "that_linewidth_without_four_phonon_scattering_percent": 4.9, "cubic_forces_at_classical_thermal_displacements_percent_of_harmonic": 26, "four_phonon_percent_of_heat_carrying_phonons_scattering": 20, "tunnelling_percent_of_conductivity": 33}, "ground_state": {"method": "r²SCAN+rVV10", "program": "dft", "energy_above_hull_meV_per_atom": 4, "magnetic_order": "none"}, "notes_on_the_results": {"notes": ["The direction of the lowest principal value lies 17° from the normal to b and c.", "The conductivity would be 21% higher without four-phonon scattering, and 1% lower in the relaxation-time approximation.", "Our own correction for the longest sound waves, which phono3py's mesh samples poorly, gives 9% of the conductivity.", "The grains' walls are taken to scatter every phonon. The conductivity in grains includes 0.15 W/(m K) of tunnelling, which was calculated again with the walls' scattering added to the modes' widths. The values by axis within one grain include tunnelling.", "Tunnelling isn't calculated again for the mean values without four-phonon scattering and with one isotope of each element, but is held at 0.15 W/(m K).", "By the fitted force constants, the lowest optical mode at Γ is 31 cm⁻¹, moving the atoms mostly along b, with 81% of its kinetic energy on Bi (44% on Bi3 and 37% on Bi1) and 17% on Se; and the lowest mode of the waves that double the cell, at q = (0, 0, 1/2), is 13 cm⁻¹, moving the atoms mostly along b, with 67% of its kinetic energy on Bi (32% on Bi2 and 26% on Bi3) and 31% on Se (11% on Se4 and 10% on Se2). Under 40 cm⁻¹ the fit can be off by tens of cm⁻¹, and can hide a weak instability. A mode can be low because its atoms are heavy, so these shares needn't show which atom is held most loosely.", "At 600 K its phonons are strongly damped. Heat then also shifts their frequencies, which is left out, and can change the value by a third or more.", "A separate calculation of its harmonic spectrum, by frozen waves, found no imaginary mode at its own wavevectors."]}, "run_times": {"this_property": ["Drawing of randomly displaced supercells: 1 s on 4 vCPUs (AMD EPYC).", "r²SCAN+rVV10 single point, 86 runs: from 30 s (48 atoms, 4 k-points) to 6.8 min (80 atoms, 2×2×2 k-mesh) on 4 vCPUs, summing to 2.3 h.", "r²SCAN+rVV10 single point, 2 runs (80 atoms): 4 s (2×2×2 k-mesh) and 4 s (12 k-points) on one H100 GPU.", "r²SCAN+rVV10 single point, 2 runs (80 atoms): 47 s (2×2×2 k-mesh) and 75 s (12 k-points) on 16 vCPUs (AMD EPYC).", "r²SCAN DFPT permittivity and Born charges with their ground state (16 atoms, 60 k-points, further k-points of its own for the field's response): 4.2 min on 4 vCPUs (Intel Xeon 6975P-C).", "phono3py and FourPhonon, phonon Boltzmann transport with three-phonon scattering and randomly sampled four-phonon processes, after a fit of force constants to given forces (16 atoms, 450 three-phonon q-points): 3.9 min on 16 vCPUs (Intel Xeon).", "Together these used 11 vCPU-hours and 8 s of an H100."]}}